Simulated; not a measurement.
{"formula": "Cr(N2H5)2(SO4)2", "space_group": "P-1", "property": "band gap", "method": {"name": "HSE06, without phonons or spin–orbit coupling", "program": "dft", "known_error": "In our tests on 44 magnetic insulators of 3d metals, HSE06 missed the measured gap, mostly an edge of absorption, by 0.7 eV on average, and was usually too wide."}, "notes": ["Whether the gap is direct is judged in the zone of the magnetic cell, which is twice as large as the crystal's primitive cell and folds its bands.", "Excitations within a partly filled d shell can absorb light far below this gap.", "The remaining notes are on the crystal's structure and ground state.", "r²SCAN+rVV10 can choose the wrong magnetic order, or give one to a crystal that really has none."], "structure": {"cell": {"a": 5.473, "b": 5.623, "c": 7.176, "alpha": 92.65, "beta": 103.06, "gamma": 97.25}, "sites": [["Cr", "1a", 0, 0, 0], ["N", "2i", 0.0738, 0.8249, 0.2579], ["N", "2i", 0.2769, 0.6803, 0.279], ["H", "2i", 0.083, 0.2872, 0.7256], ["H", "2i", 0.1238, 0.9413, 0.3784], ["H", "2i", 0.2456, 0.5574, 0.1632], ["H", "2i", 0.2929, 0.5936, 0.4053], ["H", "2i", 0.4442, 0.7954, 0.2866], ["S", "2i", 0.3412, 0.7417, 0.7731], ["O", "2i", 0.1307, 0.7241, 0.8782], ["O", "2i", 0.2938, 0.5212, 0.6413], ["O", "2i", 0.3283, 0.9553, 0.6603], ["O", "2i", 0.4131, 0.2443, 0.0887]], "relaxed_in": "r²SCAN+rVV10", "starting_structure": "a measured one from the Crystallography Open Database"}, "values": {"band_gap_eV": 4.37, "gap_type": "indirect, but nearly direct", "least_direct_gap_eV": 4.39}, "ground_state": {"method": "r²SCAN+rVV10", "program": "dft", "energy_above_hull_meV_per_atom": 143, "band_gap_eV": 1.89, "magnetic_order": "antiferromagnetic"}, "run_times": {"this_property": ["HSE06 single point with band energies (50 atoms, 3×3×3 k-mesh, bands at 7 k-points, spin-polarised): 79 s on 32 vCPUs (AMD EPYC)."]}}